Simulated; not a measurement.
{"formula": "ZnSiAsP", "space_group": "Cc", "property": "point defect", "of": {"defect": "P vacancy"}, "method": {"name": "HSE06 supercell at one k-point, with the atoms held where r²SCAN left them after a search in PBEsol, and corrected for its size", "program": "VASP 6.6.1, with our DFT code for the band gap and the permittivities, and pydefect 0.10.1 for the correction", "known_error": "Seven anion vacancies' levels were 0.5 eV from measured ones on average."}, "notes": ["Charges from +3 to −1 were calculated, in a supercell of 48 atoms whose images lie 10.2 Å apart. There, at one mean-value k-point, away from Γ, VASP relaxed 13 defect structures with PBEsol, and then, with r²SCAN, the best at each charge that the defect held. A relaxation stops, often at its first step in the second functional, once it is predicted to gain under 4 meV more in the first or 8 meV in the second, and that gain is counted. One that runs out of steps may have up to 50 meV left. The size correction (after Kumagai and Oba) uses a static permittivity of 11.8 to 12.0 by axis.", "Only the nearest neighbours are listed, so longer bonds may be left out.", "The remaining notes are on the crystal's structure and ground state.", "The gap in r²SCAN is typically 20 to 30% too narrow, by our tests."], "caution": "Some of these results are doubtful; see the notes after them.", "structure": {"cell": {"a": 7.771, "b": 7.766, "c": 6.576, "beta": 125.75}, "sites": [["Zn", "4a", 0, 0.1338, 0], ["Si", "4a", 0.0137, 0.3803, 0.4998], ["As", "4a", 0.1403, 0.1307, 0.7499], ["P", "4a", 0.1256, 0.3842, 0.2502]], "relaxed_in": "r²SCAN", "starting_structure": "a calculated one from the Open Quantum Materials Database"}, "values": {"host_band_gap_eV": 1.81, "stable_charges": null, "transition_levels": [{"charges": "+1/-1", "above_valence_band_eV": 0.91, "below_conduction_band_eV": 0.9}]}, "ground_state": {"method": "r²SCAN", "program": "our DFT code", "energy_above_hull_meV_per_atom": 4, "magnetic_order": "none"}, "notes_on_the_results": {"notes": ["VASP then ran HSE06 on four of the defect's structures and on the perfect cell, with the atoms held. Those are the states that were stable in r²SCAN or might become so, and the hybrid hasn't tested any other charge. The valence-band top is the perfect cell's highest level, moved by r²SCAN's step from its k-point to the true top, and the gap of 1.8 eV is HSE06's by our DFT code.", "The study in r²SCAN has these doubts. A separate search, for the crystal's doping limits, found this defect lower, with a formation energy at the valence-band top of 6.94 eV at a charge of −3. So which charges are stable isn't settled, nor is any level or energy that this undercuts. The hybrid ran only on its structures, so a level beside a charge of −3 isn't settled here either.", "As the Fermi level rises through the gap, the defect's charge seems to go from +1 to −1. (+1/−1) lies 0.91 eV above the valence-band top and 0.90 eV below the conduction-band bottom. It takes more than one electron at once, but there the charge 0 lies 0.03 eV higher, so near that a negative U isn't shown.", "Counting from the valence-band top, the study from r²SCAN's energies, in the same gap, has (+1/−1) at 0.96 eV.", "At a charge of +1, its 2 nearest Si (at first 2.26 Å away) move about 0.1 Å inwards, and its 2 nearest Zn (at first 2.36 Å away) move about 0.35 Å outwards. At a charge of −1, one Zn atom nearby moves 1.4 Å towards the site, and then has 2 Si at 2.47 to 2.53 Å, 1 As at 2.65 Å and 1 P at 2.98 Å."]}, "run_times": {"this_property": ["Our DFT code, r²SCAN single point (8 atoms, 60 k-points): 10 s on 4 vCPUs (AMD EPYC).", "Our DFT code, HSE06 single point with band energies (8 atoms, 100 k-points, bands at 3 k-points): 83 s on 16 vCPUs (AMD EPYC).", "Our DFT code, r²SCAN single point with band energies (8 atoms, 128 k-points, bands at 4 k-points): 17 s on 4 vCPUs (AMD EPYC).", "Our DFT code, r²SCAN DFPT Γ-point phonons, permittivity and Born charges with their ground state (8 atoms, 128 k-points, 432-point k-mesh for the density and further k-points of its own for the field's response): 75 s on 16 vCPUs (AMD EPYC).", "pydefect, finite-size charge corrections, 16 runs: 2 to 3 s each on 4 vCPUs, summing to 38 s.", "Its runs, timed or not, include those on the perfect crystal, and the semilocal search for the defect's structures."]}}